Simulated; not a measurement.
{"step": "cyclo[C(CH2CH3)CHCH(O)CHCH]* + O* → cyclo[C(CHCH3)CHCH(O)CHCH]* + OH*", "face": "Ru(10-11)", "about": "Part of a network of reactions for the thermal atomic layer deposition of Ru on itself. The slab was cut from the crystal at rev-vdW-DF2's lattice (a = 2.711, c = 4.276 Å), and is 6.5 Å thick, with its lowest 50% of atoms held. In rev-vdW-DF2 its surface energy is 10% above that of the lowest face that was tried, (0001). In rev-vdW-DF2's tests of this slab with Cl, CO and an adatom, a finer k-mesh than the energies' moved an energy of adsorption by up to 0.02 eV (1.0%), a wider cell (where the site was the same) by 0.008 eV (0.4%), and more held layers by 0.09 eV (4.8%), where the percentages are of those energies' mean size.", "method": "Plane-wave PAW DFT in our DFT code. rev-vdW-DF2 made the structures and vibrations, from starts that learned potentials proposed, and r²SCAN+rVV10, optB88-vdW and RPBE are single points on those structures. optB88-vdW is close kin to rev-vdW-DF2, so their agreement shows little, and RPBE has no dispersion, so it binds large fragments too weakly. A star marks what is adsorbed. Each fragment is alone in its cell on a clean face, where a film that grows is crowded and rough. Energies are electronic, with no zero-point energy unless they say so. The slab is Ru56, with its lowest 28 atoms held, in a cell of 0.93 nm² by 25 Å, with a dipole correction. Its k-mesh is 2×2 shifted for structures and 3×3 for energies, which are extrapolated from a Gaussian smearing of 0.2 eV. Each energy had a search for lower electronic states. rev-vdW-DF2's also tested for a magnet, and the other methods have spin only where it found one. Wavenumbers are with the slab held still, so by the reduced mass the stretch of a bond to one of its atoms is too low, by up to about half where that atom is much the lighter. Reactants and products are each at their lowest found, and apart, from runs that aren't among those timed here. Atoms count as bonded within 1.22 times the sum of their covalent radii plus 0.1 Å, and hollows of different stacking aren't told apart.", "search": "The learned potential PET-MAD began 18 scans and 40 guesses with the bonds half made, and refined the lowest, which it also tried at 24 other places. Another learned potential climbed from 32 copies of the lowest tops. DFT tried 4 of the lowest paths, and a lower one may exist. Moves between sites and conformers are taken to be faster than the step. One calculator jumped between all these structures, which is the likely cause of any warning on its trajectory's energy.", "known_errors": ["Against 15 barriers of small molecules on Ru, Rh, Ir and NiAl, derived from measurements (three are those of functionals that match molecular beams, one of them RPBE), the mean absolute error was 0.41 eV (46% of the mean size) in rev-vdW-DF2, 0.50 (55%) in r²SCAN+rVV10, 0.35 (39%) in optB88-vdW and 0.16 (18%) in RPBE. On average rev-vdW-DF2 put the 7 from the gas 0.56 eV (77%) too low, the 5 splittings on the surface 0.29 eV (31%) too low and the 3 recombinations 0.28 eV (22%) too high. In rev-vdW-DF2, 29 differences between them of over 0.2 eV (0.87 on average) were 58% off, and 86% had the right sign. So rev-vdW-DF2 missed our pass mark (0.2 eV and 25%, with differences under 50% off and 85% right in sign). RPBE met it. Trends between faces are barely tested. No measured case had a halogen, a precursor or a large ligand, or was on Mo or a silicide.", "A random 162 steps were searched again on PET-MAD alone, about three times as hard and from another seed. In rev-vdW-DF2 its top was over 0.1 eV lower (about 14% of a typical barrier) in 24, and that much higher in 11. Only 10 of the lower ones were converged saddles that lead to the products, and those were at most 0.5 eV lower.", "As a test of the program alone, VASP made r²SCAN+rVV10 single points on the same structures for 1099 steps of smaller fragments without spin. Its barriers differed from our DFT code's by a mean 0.004 eV (0.6% of their mean size), and by at most 0.03."], "outcome": "The top is a saddle that was converged on DFT's forces, with a negative curvature along its mode. DFT relaxations from its two sides gave the structures before and after it. Those could stop at 0.05 eV/Å, so either may be a shelf and no true minimum.", "top_above_the_reactants_eV": {"rev-vdW-DF2": 1.24, "r²SCAN+rVV10": 1.26, "optB88-vdW": 1.31, "RPBE": 1.42, "range": "0.18 eV, 14% of their mean size (0.07 eV without RPBE)"}, "reaction_energy_eV": {"rev-vdW-DF2": -0.01, "r²SCAN+rVV10": -0.14, "optB88-vdW": 0.08, "RPBE": 0.23, "range": "0.37 eV, 322% of their mean size (0.22 eV without RPBE)", "signs": "differ"}, "rates": {"about": "By transition-state theory, at kT/h over the highest in free energy of the top and the two sides, with no tunnelling, diffusion or count of equivalent paths. Where two fragments meet, a constant is per site, and is to be multiplied by both coverages. The adsorbate's atoms vibrate harmonically on a rigid slab, with imaginary modes and those under 50 cm⁻¹ raised to that, which understates the entropy of what is loosely bound.", "°C": [200, 300, 400], "forward": {"rev-vdW-DF2_zero_point_change_to_the_top_eV": -0.13, "rev-vdW-DF2_prefactor_over_the_top_at_300_°C_per_s": "3.2e+12", "log10_rate_constant_per_s": {"rev-vdW-DF2": [0.7, 2.8, 4.3], "r²SCAN+rVV10": [0.5, 2.6, 4.1], "optB88-vdW": [-0.1, 2.2, 3.8], "RPBE": [-1.3, 1.2, 2.9], "range": [2.0, 1.6, 1.4], "range_without_RPBE": [0.8, 0.6, 0.5]}}, "backward": {"rev-vdW-DF2_zero_point_change_to_the_top_eV": -0.1, "rev-vdW-DF2_prefactor_over_the_top_at_300_°C_per_s": "4.5e+12", "log10_rate_constant_per_s": {"rev-vdW-DF2": [0.5, 2.6, 4.1], "r²SCAN+rVV10": [-1.2, 1.2, 2.9], "optB88-vdW": [0.6, 2.7, 4.2], "RPBE": [1.1, 3.1, 4.6], "range": [2.3, 1.9, 1.7], "range_without_RPBE": [1.8, 1.5, 1.3]}}}, "in_rev-vdW-DF2": {"apart": {"cyclo[C(CH2CH3)CHCH(O)CHCH]*": "C to 1 Ru (×4); O to 2 Ru", "O*": "O to 3 Ru", "cyclo[C(CHCH3)CHCH(O)CHCH]*": "C to 2 Ru; C to 1 Ru (×4); O to 2 Ru", "OH*": "O to 3 Ru"}, "along_the_path": {"before": {"eV_against_the_top_on_the_structures_mesh": -1.27, "parting_C5–H7_Å": 1.1, "forming_H7–O18_Å": 2.97, "bonded": "C to 1 Ru (×3); C to 2 Ru; O to 2 Ru; O to 3 Ru"}, "top": {"eV_against_the_top_on_the_structures_mesh": 0.0, "parting_C5–H7_Å": 1.43, "forming_H7–O18_Å": 1.29, "bonded": "C to 1 Ru (×5); H to 1 Ru; O to 2 Ru; O to 3 Ru"}, "after": {"eV_against_the_top_on_the_structures_mesh": -0.92, "parting_C5–H7_Å": 3.58, "forming_H7–O18_Å": 0.97, "bonded": "C to 1 Ru (×4); O to 2 Ru; O to 3 Ru"}}, "at_the_top": {"bonds_to_the_slab_Å": {"C5–Ru(s)": [2.44], "H7–Ru(s)": [1.92], "C8–Ru(s)": [2.53], "C9–Ru(s)": [2.18], "C11–Ru(s)": [2.15], "O15–Ru(s)": [2.08, 2.09], "C16–Ru(s)": [2.15], "O18–Ru(s)": [2.01, 2.05, 2.37]}, "own_bonds_Å": {"C1–C5": 1.52, "C5–C8": 1.47, "C8–C9": 1.45, "C9–C11": 1.5, "C11–C13": 1.54, "C13–O15": 1.45, "C8–C16": 1.46, "C13–C16": 1.52}, "bader_charge_e": -1.62, "bader_charges_e": {"C1": 0.03, "C5": -0.2, "C8": -0.09, "C9": -0.15, "C11": -0.14, "C13": 0.46, "O15": -0.97, "C16": -0.15, "O18": -0.93}, "work_function_eV": {"clean": 5.2, "with_it": 4.24}, "d_band_centre_of_the_bonded_atoms_when_clean_eV": -1.38, "largest_move_of_a_slab_atom_Å": 0.13, "wavenumbers_cm-1": "1450i 80 120 149 174 207 221 258 292 316 335 379 395 413 455 505 539 577 605 615 698 762 843 857 875 905 929 942 949 972 1022 1027 1052 1097 1131 1180 1199 1239 1252 1266 1315 1356 1381 1424 1430 1470 2821 2844 2906 2964 3002 3006 3027 3037", "structure_Å": "C1 0.00 0.00 2.96; H2 0.66 0.88 3.03; H3 -0.07 -0.44 3.97; H4 0.49 -0.73 2.30; C5 -1.38 0.39 2.45; H6 -1.88 1.02 3.22; H7 -1.70 1.64 1.84; C8 -2.34 -0.65 2.07; C9 -2.14 -2.08 2.02; H10 -1.34 -2.55 2.61; C11 -3.48 -2.73 1.85; H12 -3.62 -3.68 2.37; C13 -4.51 -1.64 2.20; H14 -4.77 -1.69 3.28; O15 -5.79 -1.71 1.53; C16 -3.75 -0.36 1.88; H17 -4.14 0.58 2.29; O18 -2.34 2.67 1.38; Ru(s) -1.24 1.01 0.09; Ru(s) -1.29 -1.75 0.05; Ru(s) -3.56 -3.07 -0.27; Ru(s) -6.20 -3.12 0.06; Ru(s) -6.23 -0.29 0.05; Ru(s) -3.59 -0.31 -0.26; Ru(s) -3.53 2.40 -0.26; Ru(s) -1.32 3.78 0.04"}}, "run_times": ["a search for a fragment's poses with the learned potential PET-MAD (73 atoms): 650 s on 16 vCPUs (AMD EPYC).", "a search for a step's saddles with the learned potential PET-MAD (74 atoms): 1,239 s on 16 vCPUs (Intel Xeon).", "rev-vdW-DF2 search for a saddle and its ends in our DFT code, with the learned potential PET-MAD choosing the steps, 2 runs (74 atoms): 759 to 965 s each on 16 vCPUs (AMD EPYC, Intel Xeon).", "rev-vdW-DF2 relaxation of a slab in our DFT code (56 atoms): 27 s on 16 vCPUs (AMD EPYC).", "rev-vdW-DF2 single point on a slab in our DFT code, with a search for lower electronic states, 3 runs (56 to 74 atoms): 19 to 461 s each on 16 vCPUs (AMD EPYC, Intel Xeon).", "r²SCAN+rVV10 single point on a slab in our DFT code, with a search for lower electronic states, 2 runs (56 to 74 atoms): 107 to 188 s each on 16 vCPUs (AMD EPYC, Intel Xeon).", "optB88-vdW single point on a slab in our DFT code, with a search for lower electronic states, 2 runs (56 to 74 atoms): 67 to 68 s each on 16 vCPUs (AMD EPYC, Intel Xeon).", "RPBE single point on a slab in our DFT code, with a search for lower electronic states, 2 runs (56 to 74 atoms): 29 to 42 s each on 16 vCPUs (AMD EPYC).", "searches for saddles and their ends with a learned potential, and not DFT (74 atoms): 18 s on one shared H100.", "rev-vdW-DF2 force constants of an adsorbate by finite differences in our DFT code, 3 runs (74 atoms): 436 to 620 s each on 16 vCPUs (AMD EPYC, Intel Xeon)."]}